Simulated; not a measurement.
{"formula": "ZrMn2CP", "space_group": "Cmcm", "property": "magnetic ground state among collinear orders", "method": {"name": "r²SCAN", "program": "dft", "known_error": "On metals of V to Ni other than oxides and halides in our tests, it told rightly whether a magnet has a net moment or is an antiferromagnet in 82 of 96, made strong magnets' net moments 14% too large on average, and gave moments to 13 of 22 that have no magnetic order. Its competing phases and elements may have used any of our builds. Put on one zero, their energies agreed within 0.13 meV per atom in nine of ten, but about one magnetic run in fifty ended in another state."}, "notes": ["The moments are spins alone, and a site's is that within a sphere whose radius is about 0.4 of its atom's shortest bond.", "Plain r²SCAN's moments in the antiferromagnetic metals that we tested were about right where the measured ones are large, but 1 to 2 μB too high where those are about 2 μB or less. Plain r²SCAN also gives moments, small or large, to many metals that have no magnetic order."], "caution": "Some of these results are doubtful; see the notes after them.", "structure": {"cell": {"a": 3.436, "b": 10.865, "c": 6.766}, "sites": [["Zr", "4c", 0, 0.4681, 0.25], ["Mn", "8f", 0, 0.1669, 0.0553], ["C", "4a", 0, 0, 0], ["P", "4c", 0, 0.7411, 0.25]], "relaxed_in": "r²SCAN", "starting_structure": "a calculated one, made by putting other elements into a structure from the Materials Project or the Crystallography Open Database and relaxing it with the learned potential PET-OMat"}, "values": {"magnetic_order": "antiferromagnetic", "kind_of_order_is_decided_in_this_method": true, "net_moment_μB_per_formula_unit": 0.0, "site_moments_μB": {"Mn": [2.02, -2.02]}, "list_of_orders": [{"order": "the ground state's order (spins opposed in none of the Mn–Mn pairs at 2.55 Å, all at 2.64 Å and all at 3.72 Å)", "energy_meV_per_magnetic_atom": -58}, {"order": "spins opposed in none of the Mn–Mn pairs at 2.55 Å, none at 2.64 Å and all at 3.72 Å", "energy_meV_per_magnetic_atom": -29}, {"order": "spins opposed in none of the Mn–Mn pairs at 2.55 Å, all at 2.64 Å and none at 3.72 Å", "energy_meV_per_magnetic_atom": -9.1}, {"order": "parallel spins", "energy_meV_per_magnetic_atom": 0}, {"order": "spins opposed in all of the Mn–Mn pairs at 2.55 Å, all at 2.64 Å and all at 3.72 Å", "energy_meV_per_magnetic_atom": 28}]}, "ground_state": {"method": "r²SCAN", "program": "dft", "energy_above_hull_meV_per_atom": 66}, "notes_on_the_results": {"notes": ["By their coarse meshes of k-points, the list's energies can be several meV off.", "Spins are parallel out to 2.60 Å, and opposed in all of the Mn–Mn pairs at 2.63 Å and in none at 3.44 Å.", "This is the lowest state found from 19 collinear starts. The list's distances and energies, per Mn, are from rougher runs with fewer k-points, on the structure relaxed from parallel spins. With the two compared states relaxed and with the full k-points, this state lies 66 meV per Mn below parallel spins. The list leaves out further states, from +10.9 up."]}}